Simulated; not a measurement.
{"formula": "Pb3Cd3(BO3)4", "space_group": "P6_3/m", "property": "Bader charges", "method": {"name": "r²SCAN, with Bader's analysis of the density", "program": "our DFT code", "known_error": "In our tests on over 100 crystals, our DFT code's and VASP's mean charges of an element differed by 0.01 e in the median, and by about 0.3 e at most, in perchlorates, where our DFT code's match a calculation with all the electrons."}, "notes": ["A Bader charge is not an oxidation state: in a salt it's usually smaller, and in an alloy it also counts how the atoms share the space.", "Our own script averages the atoms' charges, and gives any maximum of the density on a bond between two like atoms of a non-metal or metalloid to those atoms.", "The values leave out spin–orbit coupling.", "The remaining notes are on the crystal's structure and ground state.", "The gap in r²SCAN is typically 20 to 30% too narrow, by our tests."], "values": {"mean_charges_e": {"Pb": 1.39, "Cd": 1.37, "B": 2.4, "O": -1.49}, "mean_basin_volumes_Å3": {"Pb": 25.0, "Cd": 14.5, "B": 1.7, "O": 14.8}}, "structure": {"cell": {"a": 10.027, "c": 7.009}, "sites": [["Pb", "6h", 0.134, 0.2864, 0.25], ["Cd", "6g", 0.5, 0, 0], ["B", "2c", "1/3", "2/3", 0.25], ["B", "6h", 0.3932, 0.1911, 0.25], ["O", "6h", 0.1876, 0.5374, 0.25], ["O", "6h", 0.4519, 0.3462, 0.25], ["O", "12i", 0.1059, 0.7524, 0.5822]], "relaxed_in": "r²SCAN", "starting_structure": "a calculated one from the Materials Project"}, "ground_state": {"method": "r²SCAN", "program": "our DFT code", "energy_above_hull_meV_per_atom": 0, "magnetic_order": "none"}, "run_times": {"this_property": ["Our DFT code, r²SCAN single point with Bader charges (44 atoms, 96 k-points): 40 s on 16 vCPUs (AMD EPYC)."]}}